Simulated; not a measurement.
{"formula": "Sc", "space_group": "P6_3/mmc", "property": "the elastic constants, and the bulk, shear and Young's moduli, in a hybrid", "method": {"name": "small strains in a hybrid, starting from the crystal as relaxed in B3LYP", "program": "dft", "run_in": "B3LYP", "in_general": "The crystal is strained slightly along each independent direction, in the hybrid that relaxed it and its own magnetic order. Each cell's atoms are relaxed on a coarse k-mesh, and r²SCAN's change of stress on a fine one corrects for that, except in a magnetic or correlated insulator, or where a strain nearly closes r²SCAN's gap. The moduli are Hill's means at 0 K. The DFT code relaxes the crystal and each strained cell's atoms, and gives the stresses. Our own scripts combine them and fit the constants."}, "caution": "Some of these results are doubtful; see the notes after them.", "values": {"bulk_modulus_in_GPa": 58, "shear_modulus_in_GPa": 37, "Young's_modulus_in_GPa": 93}, "structure": {"cell": {"a": 3.298, "c": 5.332}, "sites": [["Sc", "2c", "1/3", "2/3", 0.25]], "relaxed_in": "B3LYP", "starting_structure": "a measured one from the Crystallography Open Database"}, "notes_on_the_results": {"notes": ["The DFT code strained the relaxed crystal in B3LYP. Its largest moment is 0.47 μB. Its stresses are corrected for a coarse k-mesh by runs of r²SCAN. r²SCAN has next to no gap there, so that correction is rough. With unscreened exchange a metal's shear constants may be further off. HSE06 is poor for d metals. In a magnetic alloy or element, B3LYP has several states of the d orbitals, and one of lower symmetry may lie below this one. In our tests in HSE06 one did in four of eight such metals, by 0.04 to 0.21 eV per atom.", "Elastic constants in GPa (atoms relaxed under strains of about 2%, x along a and y in the plane of a and b): C₁₁ = 109, C₁₂ = 46.2, C₁₃ = 20.6, C₃₃ = 129, C₄₄ = 36.8.", "A polycrystal, by Hill's mean: bulk modulus 57.9 GPa, shear modulus 37.5 GPa, Young's modulus 92.5 GPa, Poisson's ratio 0.23.", "With 1,764 k-points on the coarse mesh in place of 1,152, the bulk and shear moduli are 57.8 and 37.4 GPa, and single strains' stiffnesses move by up to 2%.", "Held at the hybrid's lattice and not its own, and with its atoms relaxed, r²SCAN gives a bulk modulus of 55.9 GPa and a shear modulus of 36.8 GPa."], "on_the_method": {"caveats": ["The DFT code strained the relaxed crystal in B3LYP. Its largest moment is 0.47 μB. Its stresses are corrected for a coarse k-mesh by runs of r²SCAN.", "With 1,764 k-points on the coarse mesh in place of 1,152, the bulk and shear moduli are 57.8 and 37.4 GPa, and single strains' stiffnesses move by up to 2%.", "r²SCAN has next to no gap there, so that correction is rough. With unscreened exchange a metal's shear constants may be further off. HSE06 is poor for d metals. In a magnetic alloy or element, B3LYP has several states of the d orbitals, and one of lower symmetry may lie below this one. In our tests in HSE06 one did in four of eight such metals, by 0.04 to 0.21 eV per atom."]}}, "run_times": {"this_calculation": ["r²SCAN relaxation in a fixed cell for the elastic constants, 5 runs (2 atoms, 10,000 k-points, spin-polarised): from 10 s (1 step) to 1.9 min (3 steps) on 16 vCPUs, summing to 3.9 min.", "B3LYP relaxation in a fixed cell for the elastic constants, 5 runs (2 atoms, 1,152 k-points, spin-polarised, 1 step): 1.9 to 6.7 min each on 16 vCPUs, summing to 19 min.", "r²SCAN single point for the elastic constants, 12 runs (2 atoms, spin-polarised): from 5 s (1,152 k-points) to 23 s (10,000 k-points) on 4 vCPUs (AMD EPYC), summing to 2.8 min.", "r²SCAN single point for the elastic constants, 2 runs (2 atoms, 10,000 k-points, spin-polarised): 24 to 41 s each on 16 vCPUs (AMD EPYC).", "B3LYP single point for the elastic constants, 4 runs (2 atoms, 1,764 k-points, spin-polarised): 2.2 to 13 min each on 16 vCPUs (AMD EPYC), summing to 31 min.", "Together these used 15 vCPU-hours."]}}